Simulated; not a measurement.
{"formula": "La4Al2O9", "space_group": "P2_1/c", "property": "band gap", "method": {"name": "HSE06, without phonons or spin–orbit coupling, but for the values that name the coupling", "program": "dft"}, "notes": ["HSE06's band edges were sought on its k-mesh, at points where the ground state's bands lie at or near their edges, and where its own levels pointed to a narrower gap. So a place that symmetry doesn't fix is usually taken from those bands, and is only rough.", "Coordinates of k are in the reciprocal axes of the conventional cell."], "values": {"band_gap_eV": 5.71, "gap_type": "indirect, but nearly direct", "valence_top_at": "near k = (0.44, 0.22, −0.23)", "conduction_bottom_at": "Γ", "least_direct_gap_eV": 5.73, "least_direct_gap_at": "Γ", "band_gap_with_spin_orbit_eV": 5.71}, "structure": {"cell": {"a": 7.946, "b": 11.087, "c": 11.449, "beta": 109.82}, "sites": [["La", "4e", 0.0246, 0.0943, 0.2922], ["La", "4e", 0.1667, 0.6256, 0.5737], ["La", "4e", 0.3369, 0.1262, 0.9173], ["La", "4e", 0.4721, 0.5811, 0.188], ["Al", "4e", 0.1503, 0.1937, 0.6229], ["Al", "4e", 0.2721, 0.6957, 0.8689], ["O", "4e", 0.0633, 0.7392, 0.8778], ["O", "4e", 0.0703, 0.0079, 0.8981], ["O", "4e", 0.1374, 0.2284, 0.4708], ["O", "4e", 0.2029, 0.0445, 0.6748], ["O", "4e", 0.2694, 0.7172, 0.2388], ["O", "4e", 0.281, 0.2156, 0.2471], ["O", "4e", 0.279, 0.5443, 0.8268], ["O", "4e", 0.4146, 0.7336, 0.0172], ["O", "4e", 0.4252, 0, 0.1064]], "relaxed_in": "r²SCAN", "starting_structure": "a calculated one from the Materials Project"}, "ground_state": {"method": "r²SCAN", "program": "dft", "energy_above_hull_meV_per_atom": 12, "band_gap_eV": 4.75, "magnetic_order": "none"}, "notes_on_the_results": {"notes": ["Spin–orbit coupling doesn't change the gap in r²SCAN on this structure, and so is taken not to change HSE06's."], "on_the_method": {"known_error": "In our tests on crystals other than halides to which it gave 4 to 6 eV, HSE06 missed 14 measured band gaps by 0.4 eV on average, nearly always too narrow, and 28 edges of absorption by as much, either way."}}, "run_times": {"this_property": ["HSE06 single point with band energies (60 atoms, 6 k-points, bands at 7 k-points): 2.0 min on 32 vCPUs (AMD EPYC).", "r²SCAN+SOC single point with band energies (60 atoms, 12 k-points, with a search for the band edges over many further k-points): 2.2 min on 16 vCPUs (AMD EPYC).", "Together these used 98 vCPU-minutes.", "Of these, the runs added for a study of the band edges with spin–orbit coupling (methods run: r²SCAN+SOC) used 35 vCPU-minutes.", "A calculation may also rest on runs that weren't added for it."]}}